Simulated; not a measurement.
{"formula": "Ti5Al", "space_group": "Cmmm", "property": "magnetic ground state among collinear orders", "method": {"name": "r²SCAN", "program": "dft", "known_error": "On metals with no moment on V to Ni or in an f shell in our tests, it told rightly whether a magnet has a net moment or is an antiferromagnet in 4 of 7, gave moments to 7 of 18 that have no magnetic order, and made weak magnets' moments several times too large. Its competing phases and elements may have used any of our builds. Put on one zero, their energies agreed within 0.13 meV per atom in nine of ten, but about one magnetic run in fifty ended in another state."}, "notes": ["The moments are spins alone, and a site's is that within a sphere whose radius is about 0.4 of its atom's shortest bond.", "A label such as Ti1 counts that element's sites, in the structure's order."], "caution": "Some of these results are doubtful; see the notes after them.", "values": {"magnetic_order": "antiferromagnetic", "kind_of_order_is_decided_in_this_method": true, "net_moment_μB_per_formula_unit": 0.0, "site_moments_μB": {"Ti1": [0.87, -0.87], "Ti2": [0.13, -0.13]}, "list_of_orders": [{"order": "the ground state's order (spins opposed in all of the Ti1–Ti1 pairs at 4.05 Å, none at 4.07 Å and all at 6.46 Å)", "energy_meV_per_magnetic_atom": -35}, {"order": "spins opposed in all of the Ti1–Ti1 pairs at 4.05 Å, none at 4.07 Å and half at 6.46 Å", "energy_meV_per_magnetic_atom": -27}, {"order": "spins opposed in all of the Ti1–Ti1 pairs at 4.05 Å, none at 4.07 Å and none at 6.46 Å (0.7 μB on Ti)", "energy_meV_per_magnetic_atom": -15.0}, {"order": "spins opposed in none of the Ti1–Ti1 pairs at 4.05 Å, all at 4.07 Å and half at 6.46 Å (0.7 μB on Ti)", "energy_meV_per_magnetic_atom": -14.2}, {"order": "no moments", "energy_meV_per_magnetic_atom": 0}]}, "structure": {"cell": {"a": 4.081, "b": 12.287, "c": 4.063}, "sites": [["Ti", "2a", 0, 0, 0], ["Ti", "4i", 0, 0.332, 0], ["Ti", "4j", 0, 0.1669, 0.5], ["Al", "2c", 0.5, 0, 0.5]], "relaxed_in": "r²SCAN", "starting_structure": "a calculated one from the Alexandria database"}, "ground_state": {"method": "r²SCAN", "program": "dft", "energy_above_hull_meV_per_atom": 38}, "notes_on_the_results": {"notes": ["By their coarse meshes of k-points, the list's energies can be several meV off.", "Spins are opposed in all of the Ti1–Ti1 pairs at 4.06 Å and in none at 4.08 Å. Only some starts reach its moments, and DFT often gives such a metal moments that the real one lacks, so this one's may not be real.", "This is the lowest state found from ten collinear starts. The list's distances and energies, per magnetic atom, are from rougher runs with fewer k-points, on the structure relaxed from parallel spins. With the two compared states relaxed and with the full k-points, this state lies 43 meV per magnetic atom below the state without moments. The atoms that count as magnetic here are 1/5 of the Ti."]}}